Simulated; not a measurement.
{"formula": "CaAg3", "space_group": "R-3m", "property": "optical response and colour of a metal", "method": {"name": "r²SCAN", "program": "dft", "known_error": "In our tests on 21 metals, its reflectance near 633 nm missed the measured one by 4 percentage points in the median, but by 19 to 28 in copper, TiN and AuAl₂, and in an earlier test by 38 in VN."}, "notes": ["The spectrum is that of independent particles, without local fields or spin–orbit coupling. The free electrons' damping isn't calculated, but taken as 0.1 eV. The transitions between bands are smeared by 0.1 eV, and their lifetimes, which would smooth peaks and dips, are left out.", "A reflectance is a flat surface's at normal incidence, and the colour is that of its mirror reflection in daylight. They and ε are means over polarisations. The film is free-standing and has that mean ε, and the sunlight is AM1.5G. The sphere is far smaller than the wavelength, and a value for a range is a mean over photon energy.", "r²SCAN puts the filled d bands of Ag too high, so any transitions from them begin too low, in a true metal by some tenths of an eV.", "The lowest plasmon is taken as the first energy at which ε₁ rises through zero with an ε₂ under 2, or under 5 if that zero is sharp. The strongest peak of energy loss can lie far higher. Over 8 eV ε₁ often grazes zero, so the plasmon can be many eV wide, and another zero could have counted. Its energy hasn't been tested against measurement."], "caution": "The crystal's structure or ground state is in some doubt; see the notes after the results.", "values": {"unscreened_plasma_energy_of_free_electrons_eV": 4.89, "least_unscreened_plasma_energy_over_polarisations_eV": 4.76, "polarisation_of_plasmon_and_onset": "none, as they are those of the mean ε", "lowest_plasmon_eV": 8.66, "interband_onset_eV": null, "reflectance_percent": {"450 nm": 74, "550 nm": 83, "633 nm": 86, "650 nm": 86}, "permittivity_at_633_nm": {"ε1": -14, "ε2": 4.6}, "interband_ε2": {"0.5 eV": 113, "0.75 eV": 56, "1 eV": 28, "1.25 eV": 15, "1.5 eV": 8.2, "2 eV": 4.1, "3 eV": 1.9, "5 eV": 4.1}, "plasmonic_quality_−ε1/ε2_at_633_nm": 3.1, "colour_CIELAB": {"L*": 93, "a*": -1, "b*": 7, "C*": 8}, "sunlight_absorbed_by_an_opaque_piece_percent": 17, "daylight_through_a_10_nm_film_percent": 54, "width_of_hyperbolic_range_eV": 0.0, "absorption_of_a_small_sphere_in_water_um2_per_um3": {"400 to 700 nm": 57, "700 to 1350 nm": 1.9}, "mean_interband_ε2_from_800_to_2500_nm": 38}, "structure": {"cell": {"a": 5.651, "c": 27.709}, "sites": [["Ca", "3a", 0, 0, 0], ["Ca", "6c", 0, 0, 0.1409], ["Ag", "3b", 0, 0, 0.5], ["Ag", "6c", 0, 0, 0.3332], ["Ag", "18h", 0.1654, 0.8346, 0.2496]], "relaxed_in": "r²SCAN", "starting_structure": "a calculated one from the Alexandria database"}, "ground_state": {"method": "r²SCAN", "program": "dft", "energy_above_hull_meV_per_atom": 15, "magnetic_order": "none"}, "notes_on_the_results": {"notes": ["The free electrons' plasma energy is 4.89 eV (4.8 across c and 5.1 along c). The mean ε₁ first rises through zero at 3.44 eV, but with an ε₂ of 2.4 that is too damped to count as a plasmon. With such a loss a zero counts only if its width is under a fifth of its energy, and this one's width is 1.04 eV. The lowest zero that is sharp, or has little loss, is the plasmon at 8.66 eV. By axis, the lowest plasmons are: none under 8 eV (a zero at 3.52 eV is too damped) across c and 3.41 eV along c.", "Up to 8 eV, the mean ε₂ of the transitions between bands has a local peak of 4.5 at 4.4 eV. It is already over 1 at 0.3 eV, the lowest energy that is looked at, so no onset is given. A clear window, in which it stays under 1 just above the plasmon, is looked for only where the plasmon lies under 5 eV.", "At 633 nm, depending on the polarisation, it reflects 85% across c and 87% along c, a contrast of 2 points.", "Between 0.5 and 5 eV, a small sphere of it in water absorbs with its most prominent peak at 2.95 eV, where its cross-section for each volume is 156 μm² per μm³ and ε is −3.6 + 1.9i for the polarisation that absorbs most. The sphere's plasmon needs ε₁ near −3.5 and a small ε₂.", "From 4.03 eV to 4.64 eV, ε₁ is negative for one polarisation and positive for another, and that is the widest of several such stretches. But to count as hyperbolic it has to be larger in size than ε₂ in both, and no such range is 0.05 eV wide. Within that stretch it comes nearest at 4.20 eV, where ε is 0.78 + 4.4i across c and −0.64 + 4.6i along c.", "The remaining notes are on the crystal's structure and ground state.", "Learned potentials relaxed some other structures of this formula and put them higher, and DFT didn't calculate them, so one may still be lower."]}, "run_times": {"this_property": ["r²SCAN single point with independent-particle optics (12 atoms, 256 k-points, 190 bands, k·p interpolation between the k-points): 3.1 min on 4 vCPUs (Intel Xeon)."]}}